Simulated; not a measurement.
{"formula": "La3Ni4Sb4", "space_group": "Immm", "property": "Mössbauer parameters", "of": {"nucleus": "121Sb"}, "method": {"name": "r²SCAN", "program": "dft", "known_error": "In our tests its isomer shifts missed 16 measured ones by 0.5 mm/s on average, and its quadrupole couplings missed 83 measured ones of various elements, three of them Sb's, by 10% in the median."}, "notes": ["The parameters are for atoms at rest. Velocities are for the γ ray of 37.13 keV. The coupling is eQVzz, for the ground level's tabulated quadrupole moment Q of −543 mb (Stone, IAEA, INDC(NDS)-0833, 2021). A site's number counts its element's sites in the structure's order.", "The isomer shift is against InSb, from the density at the nucleus by a straight line that is fitted to the measured shifts of 16 sites. In our tests that line put InSb itself at +0.47 mm/s, and not at zero. How well it ranks similar crystals hasn't been tested.", "Spin–orbit coupling is left out, which can move the gradients at and beside Sb. In our tests it moved some heavy elements' by next to nothing, and Bi's in Bi₂Se₃ by over half."], "values": {"sites": {"Sb1": {"isomer_shift_mm_per_s": 1.45, "quadrupole_coupling_mm_per_s": -11.66, "Vzz_1e21_V_per_m2": 26.6, "asymmetry": 0.19, "Vzz_axis": "along c"}, "Sb2": {"isomer_shift_mm_per_s": 2.29, "quadrupole_coupling_mm_per_s": 1.4, "Vzz_1e21_V_per_m2": -3.2, "asymmetry": 0.08, "Vzz_axis": "along a"}}, "mean_isomer_shift_mm_per_s": 1.87}, "structure": {"cell": {"a": 4.396, "b": 4.424, "c": 25.318}, "sites": [["La", "2a", 0, 0, 0], ["La", "4j", 0.5, 0, 0.3432], ["Ni", "4i", 0, 0, 0.2499], ["Ni", "4j", 0.5, 0, 0.0982], ["Sb", "4i", 0, 0, 0.442], ["Sb", "4j", 0.5, 0, 0.1978]], "relaxed_in": "r²SCAN", "starting_structure": "a guess, made by putting other elements into a known structure and scaling its cell"}, "ground_state": {"method": "r²SCAN", "program": "dft", "energy_above_hull_meV_per_atom": 48, "magnetic_order": "none"}, "notes_on_the_results": {"notes": ["By Löwdin's projections, Sb1's valence shell holds 1.54 s and 3.72 p electrons, of which the p orbital along the axis of Vzz holds 1.05 electrons, and the two across it 1.34 each on average; Sb2's valence shell holds 1.52 s and 3.78 p electrons, of which the p orbital along the axis of Vzz holds 1.28 electrons, and the two across it 1.25 each on average. These counts move charge from anions to cations, so they compare only between sites with like neighbours, and to about 0.03 electron. In our tests such counts followed large changes of a gradient, but not always those of about 10%. In a few test crystals an s electron was worth about −19 mm/s of shift, and a p electron +1."]}, "run_times": {"this_property": ["r²SCAN single point with electric field gradients, 2 runs (11 atoms): 24 s (800 k-points) and 26 s (400 k-points) on 16 vCPUs (Intel Xeon).", "r²SCAN single point (11 atoms, 400 k-points): 27 s on 16 vCPUs (Intel Xeon).", "Together these used 21 vCPU-minutes."]}}